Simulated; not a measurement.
{"material": "anatase TiO₂ with 1 Sc for Ti and 1 Cl for O in 16 formula units, in the lowest arrangement found, stress-free", "wanted": "its permittivity, soft modes and gap, as a capacitor's dielectric", "series": ["anatase TiO₂ with 1 M for Ti and 1 Cl for O in 16 formula units, in the lowest arrangement found, stress-free: M changes", "anatase TiO₂ with 1 Sc for Ti in 16 formula units, made neutral, in the lowest arrangement found, stress-free: what makes it neutral changes", "anatase TiO₂ with n times 1 Sc for Ti and 1 Cl for O, in the lowest arrangement found, stress-free: the share changes"], "method": "Plane-wave PAW DFT in VASP 6.6.1 (a patched build, r10), at 0 K and without spin, in a neutral periodic cell, Ti₁₅ScO₃₁Cl. It has a cutoff of 600 eV, mostly the GW potentials, a correction for Pulay stress, and 4 k-points, moved a quarter of a step off Γ. The learned potential PET-MAD relaxed all 9 distinct arrangements of the added and missing atoms. It then searched for distortions from 196 shaken starts, and PBEsol relaxed its lowest 6 minima and went on from the lowest. The arrangements had two searches, of which the second and longer favoured symmetric ones, and replaced the first only if PBEsol put it 3 meV per formula unit lower. Each functional relaxed the atoms and the lattice itself, and went on downhill wherever a vibration at Γ was unstable, alone or with a strain, whose stiffness was taken from the learned potential. So only distortions with this cell's period were tried. Force constants are by central differences: along all 141 directions in PBEsol, and along the soft and polar ones (24 in r²SCAN+rVV10 and 27 in the LDA) in the others, with PBEsol's between the rest. Optical permittivities and Born charges are by perturbation theory, which VASP doesn't have for meta-GGAs. So each permittivity that is labelled r²SCAN+rVV10 has that functional's structure and forces, but PBEsol's optical part and Born charges on that structure. For fields of 1 MV/cm, the atoms are relaxed at fixed strain under the field's forces on their zero-field Born charges, with the symmetry that the field leaves. Gaps are on a finer mesh through Γ. A hybrid's is for the r²SCAN+rVV10 structure, as PBEsol's gap there plus the hybrid's change from it on a coarse mesh. The dielectric-dependent hybrid is PBE0 with its share of exact exchange set to 1 over PBEsol's mean optical permittivity there.", "definitions": "Permittivities are relative and at fixed strain, for one domain with classical ions at 0 K, and have no part from moving walls, hopping defects or carriers. a, b and c are the conventional axes of the ideal anatase structure, as this cell deforms them. Where it shears them, values along a, b and c are along the three perpendicular directions that lie nearest to them. A mean is a third of the trace. A numerical range is for every force constant being 0.1 eV/Å² stiffer or softer, and a permittivity is given as over a value where a direction that carries a dipole is too flat to resolve. The permittivity between two fields is the change in electric displacement over the change in field, each applied to the relaxed cell. An axis's soft mode is the lowest transverse vibration that gives at least a tenth of the ions' permittivity along it, or else the one that gives most. Where several give about a tenth, a slight change in the forces can change which that is. A negative frequency is an imaginary one. A polar distortion is one that allows a polarisation which the ions on their ideal sites wouldn't, and may be only a dopant's off-centring. Shifts are from the nearest ideal sites, less the anions' mean shift. Their polarisation has no part from the electrons, and includes that of the atoms that move around a dopant or vacancy, which isn't ferroelectricity. Space groups hold within 0.012 Å, and coordinations are Hoppe's effective ones. A cell's framework is the bonds of the cations on Ti's sites, up to 1.3 times each one's mean length. The cell counts as its phase while it keeps most of the ideal framework's bonds, gains few others, and keeps roughly its shape, so it may be tilted, distorted, or rebuilt around a dopant.", "known_errors": ["Against measurements, where the first method is judged by marks that were set beforehand. In these checks alone, a cell with any polar distortion counts as having a 1/ε of 0, since none of the measured crystals is ferroelectric.", "1/ε of rutile, anatase, SnO₂ and GeO₂ at room temperature, in r²SCAN+rVV10, PBEsol and the LDA: 7 values are off by a mean 27%, 31% and 21%, or with signs −23%, −31% and −19% (mark 20%). That misses.", "1/ε of rutile, titanates and BaZrO₃ under 50 K, in r²SCAN+rVV10, PBEsol and the LDA: 6 values are off by a mean 32%, 49% and 31%, or with signs −27%, −49% and −2.7% (mark 20%). That misses.", "1/ε between undoped oxides or their axes, in r²SCAN+rVV10, PBEsol and the LDA: 20 changes are off by 23%, 24% and 26% of their mean size (mark 50%); the sign is right in 20, 20 and 20 of 20 (mark 80%). That passes. Scored again afterwards, with each polar cell's own permittivity: 20 changes are off by 24%, 26% and 26% of their mean size; the sign is right in 20, 19 and 20 of 20.", "1/ε with doping or alloying, in rutile, perovskites and MgO, where Al in rutile has only a sign, in r²SCAN+rVV10, PBEsol and the LDA: 7 changes are off by 132%, 122% and 136% of their mean size (mark 50%); the sign is right in 8, 5 and 7 of 10 (mark 80%). That misses. Scored again afterwards, with each polar cell's own permittivity: 7 changes are off by 62%, 72% and 63% of their mean size; the sign is right in 8, 6 and 7 of 10.", "SrTiO₃'s permittivity between ±1 MV/cm at room temperature, from a fit that is probably extrapolated, and which of two directions in rutile a field lowers more, in r²SCAN+rVV10, PBEsol and the LDA: 1 value is off by 39%, 54% and 17%, or with signs 39%, 54% and 17% (mark 30%); the sign is right in 1, 1 and 1 of 1 (mark 100%). That misses.", "Undoped oxides' soft modes at room temperature, in r²SCAN+rVV10, PBEsol and the LDA: 11 values are off by a mean 17%, 27% and 15%, or with signs −14%, −27% and −9% (mark 15%). That misses.", "Undoped oxides' lattice constants at room temperature, in r²SCAN+rVV10, PBEsol and the LDA: 12 values are off by a mean 0.2%, 0.3% and 1.2%, or with signs −0.2%, −0.3% and −1.2% (mark 0.5%). That passes.", "Undoped oxides' optical permittivity, which for the first method is PBEsol's on its structure, in r²SCAN+rVV10, PBEsol and the LDA: 7 values are off by a mean 15%, 16% and 15%, or with signs 15%, 16% and 15% (mark 10%). That misses.", "Undoped oxides' gaps, mostly optical ones, in HSE06, the dielectric-dependent hybrid, r²SCAN+rVV10, PBEsol and the LDA: 18 values are off by a mean 8%, 6%, 29%, 42% and 40%, or with signs −2.6%, 3.0%, −29%, −42% and −40% (mark 10%); 11 changes are off by 38%, 20%, 38%, 48% and 43% of their mean size (mark 50%); the sign is right in 10, 11, 10, 9 and 10 of 11 (mark 80%). That passes.", "A ferroelectric cell's permittivity is that of one frozen domain. So a dopant or strain that makes it more polar can lower it here, and yet raise it at room temperature, by bringing the Curie point nearer. No such permittivity has a check against measurements.", "A finer k-mesh moved a soft mode's force constant by up to 0.1 eV/Å² in rutile, anatase and SrTiO₃, which is about 3% of a permittivity of 100, and 30% of one of 1,000. Equivalent axes can differ by as much. Four cases were repeated whole on finer meshes, which moved their gaps by under 1%.", "In the first 63 repeats in Quantum ESPRESSO, with other potentials, PBEsol's 1/ε differed by a median 3%. Soft crystals differed more: KTaO₃'s permittivity was about 330 here and 2,500 there, and BaO's 109 and 75.", "A doped cell is one arrangement, and not an average over them. So the arrangement, and the cell's shape, can decide the sign of a change, and of a trend with the share.", "The learned potential slightly favours polar forms. Of the first 135 cells that were searched again from another seed, two ended lower, by 1 and 4 meV per formula unit. "], "doubts": ["Some of these results are doubtful; see the notes after them."], "static_permittivity_along_a_b_c": {"r²SCAN+rVV10": [70.5, 55.9, 26.0], "PBEsol": [79.7, 67.7, 27.5], "LDA": [58.2, 49.5, 25.5]}, "mean_static_permittivity": {"r²SCAN+rVV10": 50.8, "PBEsol": 58.3, "LDA": 44.4}, "optical_permittivity_along_a_b_c": {"PBEsol on the r²SCAN+rVV10 structure": [6.52, 6.63, 6.15], "PBEsol": [6.51, 6.61, 6.14], "LDA": [6.59, 6.68, 6.17]}, "along a (the most polarisable axis in PBEsol)": {"static_permittivity's_numerical_range": {"r²SCAN+rVV10": [68.0, 73.6], "PBEsol": [76.3, 84.2], "LDA": [56.6, 60.3]}, "permittivity_between_fields_of_±1_MV_per_cm": {"r²SCAN+rVV10": 67.6, "PBEsol": 74.1, "LDA": 57.1}, "polarisation_gained_in_each_field_uC_per_cm2": {"r²SCAN+rVV10": [5.89, 5.89], "PBEsol": [6.47, 6.47], "LDA": [4.96, 4.96]}, "energy_stored_in_each_field_J_per_cm3": {"r²SCAN+rVV10": [2.9, 2.9], "PBEsol": [3.14, 3.14], "LDA": [2.47, 2.47]}}, "soft_mode_along_a_b_c_per_cm": {"r²SCAN+rVV10": [63, 156, 338], "PBEsol": [60, 59, 309], "LDA": [233, 164, 325]}, "its_share_of_the_ions'_permittivity": {"r²SCAN+rVV10": [0.13, 0.12, 0.12], "PBEsol": [0.16, 0.17, 0.12], "LDA": [0.31, 0.11, 0.12]}, "the_cell's_lowest_and_highest_optical_vibration_per_cm": {"PBEsol": [59, 867]}, "gap_eV": {"r²SCAN+rVV10": 2.6, "PBEsol": 2.2, "LDA": 2.18, "HSE06": 3.75, "dielectric-dependent hybrid": 3.61}, "dielectric-dependent_hybrid's_share_of_exact_exchange": 0.155, "space_group": {"r²SCAN+rVV10": "Pm, with a polar distortion", "PBEsol": "Pm, with a polar distortion", "LDA": "Pm, with a polar distortion"}, "a_b_c_A": {"r²SCAN+rVV10": [3.835, 3.785, 9.608], "PBEsol": [3.828, 3.784, 9.62], "LDA": [3.796, 3.754, 9.532]}, "angles_deg": {"r²SCAN+rVV10": [90.3, 90.0, 90.0], "PBEsol": [90.3, 90.0, 90.0], "LDA": [90.3, 90.0, 90.0]}, "volume_per_formula_unit_A3": {"r²SCAN+rVV10": 34.86, "PBEsol": 34.84, "LDA": 33.96}, "mean_polar_shift_of_Ti_along_a_b_c_A": {"r²SCAN+rVV10": [0.0, -0.042, 0.006], "PBEsol": [0.0, -0.042, 0.005], "LDA": [0.0, -0.04, 0.006]}, "polarisation_of_the_ions'_shifts_by_formal_charges_uC_per_cm2": {"r²SCAN+rVV10": 5.2, "PBEsol": 5.3, "LDA": 5.1}, "what_explains_them_in_r²SCAN+rVV10": {"by_element": {"Ti": {"mean_bond_A": 1.944, "shortest_bond_A": 1.799, "coordination": 5.7, "largest_shift_A": 0.23, "mean_PBEsol_born_charge_along_a_b_c_e": [6.15, 6.31, 5.63]}, "Sc": {"mean_bond_A": 2.069, "shortest_bond_A": 2.002, "coordination": 5.9, "largest_shift_A": 0.08, "mean_PBEsol_born_charge_along_a_b_c_e": [4.01, 4.87, 4.24]}, "O": {"largest_shift_A": 0.36, "mean_PBEsol_born_charge_along_a_b_c_e": [-3.04, -3.2, -2.83]}, "Cl": {"largest_shift_A": 0.89, "mean_PBEsol_born_charge_along_a_b_c_e": [-2.11, -0.39, -0.9]}}, "framework's_bonds": {"ideal": 96, "lost": 1, "new": 0}, "valence_edge": {"over_the_mean_potential_at_the_oxygen_cores_eV": 122.29, "elements'_shares": {"O": 0.94}}, "conduction_edge": {"over_the_mean_potential_at_the_oxygen_cores_eV": 124.9, "elements'_shares": {"Ti": 0.97}}}, "changes": {"from": "anatase TiO₂, stress-free", "1000 over the mean static permittivity": {"r²SCAN+rVV10": -1.3, "PBEsol": -2.2, "LDA": 0.1, "methods_agree_on_the_sign": "too close to tell"}, "the permittivity between fields of ±1 MV/cm along the most polarisable axis": {"r²SCAN+rVV10": 10.3, "PBEsol": 11.5, "LDA": 4.0, "methods_agree_on_the_sign": "yes"}, "the gap, in eV": {"r²SCAN+rVV10": 0.05, "PBEsol": 0.06, "LDA": 0.07, "HSE06": 0.06, "dielectric-dependent hybrid": 0.11, "methods_agree_on_the_sign": "yes"}}, "r²SCAN+rVV10_structure": {"cell_A": [[7.67, 0.0, 0.0], [0.0, 7.569, -0.019], [0.0, -0.024, 9.608]], "fractional_positions": {"Ti": "0.9954 0.0040 0.9981; 0.2500 0.2451 0.4968; 0.9941 0.2428 0.2529; 0.2500 0.0023 0.7571; 0.0015 0.4972 0.9953; 0.2500 0.7483 0.5116; 0.9772 0.7356 0.2416; 0.2500 0.4927 0.7520; 0.5046 0.0040 0.9981; 0.7500 0.2493 0.5041; 0.5059 0.2428 0.2529; 0.7500 0.0002 0.7518; 0.4985 0.4972 0.9953; 0.5228 0.7356 0.2416; 0.7500 0.4984 0.7553", "Sc": "0.7500 0.7458 0.5062", "O": "0.9533 0.0082 0.2037; 0.2500 0.2479 0.7126; 0.0002 0.2422 0.4572; 0.2500 0.9961 0.9608; 0.2500 0.9994 0.5496; 0.0100 0.2512 0.0421; 0.2500 0.2379 0.2936; 0.0010 0.9993 0.7947; 0.0161 0.5006 0.2064; 0.2500 0.7474 0.7082; 0.0172 0.7367 0.4434; 0.2500 0.5066 0.9565; 0.2500 0.4930 0.5451; 0.9905 0.7495 0.0392; 0.0011 0.4966 0.7941; 0.5467 0.0082 0.2037; 0.7500 0.2481 0.7160; 0.4998 0.2422 0.4572; 0.7500 0.0107 0.9565; 0.7500 0.0059 0.5489; 0.4900 0.2512 0.0421; 0.7500 0.2804 0.2971; 0.4990 0.9993 0.7947; 0.4839 0.5006 0.2064; 0.7500 0.7480 0.7229; 0.4828 0.7367 0.4434; 0.7500 0.4908 0.9629; 0.7500 0.4887 0.5543; 0.5095 0.7495 0.0392; 0.7500 0.7294 0.2877; 0.4989 0.4966 0.7941", "Cl": "0.2500 0.8601 0.2549"}}, "notes_on_the_results": {"doubts": ["In r²SCAN+rVV10, PBEsol and the LDA the cell is polar, so its permittivity may be a frozen ferroelectric's, and far from that at room temperature."]}, "run_times": ["a search with the learned potential PET-MAD (48 atoms): 342 s on 16 vCPUs (AMD EPYC).", "a search with the learned potential PET-MAD (48 atoms): 540 s on 32 vCPUs (AMD EPYC).", "PBEsol relaxation in VASP, 8 runs (48 atoms): 257 to 1,314 s each on 32 vCPUs (AMD EPYC, Intel Xeon).", "PBEsol forces on displaced atoms in VASP, 7 runs (48 atoms): 1,610 to 2,209 s each on 32 vCPUs (AMD EPYC, Intel Xeon).", "r²SCAN+rVV10 relaxation in VASP, 2 runs (48 atoms): 1,339 to 1,672 s each on 32 vCPUs (Intel Xeon).", "PBEsol permittivity and Born charges by perturbation theory in VASP, 2 runs (48 atoms): 1,864 to 2,409 s each on 32 vCPUs (Intel Xeon).", "r²SCAN+rVV10 forces on displaced atoms in VASP, 6 runs (48 atoms): 942 to 2,349 s each on 32 vCPUs (AMD EPYC, Intel Xeon).", "r²SCAN+rVV10 relaxation under constant forces in VASP (48 atoms): 1,640 s on 32 vCPUs (AMD EPYC).", "r²SCAN+rVV10 levels on a fine mesh in VASP (48 atoms): 1,214 s on 32 vCPUs (AMD EPYC).", "PBEsol relaxation under constant forces in VASP (48 atoms): 487 s on 32 vCPUs (Intel Xeon).", "PBEsol levels on a fine mesh in VASP, 2 runs (48 atoms): 489 to 1,142 s each on 32 vCPUs (AMD EPYC, Intel Xeon).", "LDA relaxation in VASP (48 atoms): 462 s on 32 vCPUs (Intel Xeon).", "LDA forces on displaced atoms in VASP, 3 runs (48 atoms): 221 to 1,873 s each on 32 vCPUs (AMD EPYC).", "LDA permittivity and Born charges by perturbation theory in VASP (48 atoms): 1,637 s on 32 vCPUs (AMD EPYC).", "LDA relaxation under constant forces in VASP (48 atoms): 208 s on 32 vCPUs (Intel Xeon).", "LDA levels on a fine mesh in VASP (48 atoms): 1,253 s on 32 vCPUs (AMD EPYC).", "HSE06 single point in VASP (48 atoms): 1,277 s on 32 vCPUs (Intel Xeon).", "dielectric-dependent hybrid single point in VASP (48 atoms): 1,212 s on 32 vCPUs (AMD EPYC)."]}